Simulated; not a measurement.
{"formula": "CsVMoO6", "space_group": "P3", "property": "refractive index and optical absorption", "method": {"name": "r²SCAN by independent particles, moved to HSE06's gap, without excitons, local fields, phonons or spin–orbit coupling", "program": "dft", "known_error": "In our tests on 54 crystals with direct gaps over 1.2 eV, it missed the refractive index measured below the gap by 3% on average, while Abbe numbers were about a quarter too high, and absorption near the edge was often only half the measured."}, "notes": ["The onsets share the error of HSE06's gap. In our tests on 35 oxides of early transition metals to which it gave over 4 eV, HSE06's gap was always wider than the measured one, mostly an edge of absorption, by 1.0 eV on average.", "The remaining notes are on the crystal's structure and ground state.", "In a chromate or an alkali metal's vanadate, the gap in r²SCAN can be too wide, as four were by 15 to 23% in our tests."], "structure": {"cell": {"a": 5.112, "c": 6.699}, "sites": [["Cs", "1a", 0, 0, 0], ["V", "1b", "1/3", "2/3", 0.4411], ["Mo", "1c", "2/3", "1/3", 0.5375], ["O", "3d", 0.0019, 0.5967, 0.3282], ["O", "3d", 0.0064, 0.3932, 0.6537]], "relaxed_in": "r²SCAN", "starting_structure": "a calculated one from the Alexandria database"}, "values": {"refractive_index_at_long_wavelengths": 2.04, "electronic_permittivity": 4.16, "refractive_index_at_589_nm": 2.11, "refractive_index_at_589_nm_by_polarisation": {"across c": 2.23, "along c": 1.87}, "birefringence_at_long_wavelengths": 0.307, "birefringence_at_589_nm": 0.358, "abbe_number": 19, "onset_of_direct_absorption_at_1_per_μm_eV": 4.37, "onset_above_band_gap_eV": 0.11, "onset_of_direct_absorption_at_10_per_μm_eV": 4.5, "direct_absorption_at_589_nm_per_μm": 0, "efficiency_of_an_ideal_solar_cell_0.5_μm_thick_by_direct_absorption_percent": 0.0}, "ground_state": {"method": "r²SCAN", "program": "dft", "energy_above_hull_meV_per_atom": 48, "magnetic_order": "none"}, "notes_on_the_results": {"notes": ["Every transition is moved up by 1.07 eV, which makes the least direct gap 4.33 eV, as in HSE06. The band gap in HSE06 is 4.26 eV, and without phonons nothing is absorbed between the two.", "The transition across r²SCAN's least direct gap, at L, is forbidden or nearly so: its Kane energy 2|p|²/m is under 0.01 eV. No transition at that point up to 3.0 eV higher has a mean Kane energy of 1 eV.", "Some polarisation reaches 1 per μm at 4.37 eV, and at 4.61 eV all of them do, a spread of 0.25 eV. By axis, it is first reached at 4.37 eV across c and 4.61 eV along c.", "Up to 11 eV, the mean ε₂, smoothed by 0.1 eV, has peaks of 8.5 at 4.8 eV, 5.4 at 5.9 eV, 4.0 at 7.5 eV and 5.2 at 9.4 eV."]}, "run_times": {"this_property": ["HSE06 single point with band energies (9 atoms, 36 k-points, bands at 2 k-points): 17 s on 16 vCPUs (Intel Xeon).", "r²SCAN single point with independent-particle optics (9 atoms, 150 k-points, 75-point k-mesh for the optics, 78 bands, k·p interpolation between the k-points): 46 s on 4 vCPUs (Intel Xeon).", "r²SCAN single point with independent-particle optics (9 atoms, 150 k-points, 1 k-point for the optics, 26 empty bands): 24 s on 4 vCPUs (Intel Xeon).", "Together these used 9.2 vCPU-minutes."]}}